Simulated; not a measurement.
{"formula": "Li2HfS3", "space_group": "C2/m", "property": "Bader charges", "method": {"name": "r²SCAN, with Bader's analysis of the density", "program": "our DFT code", "known_error": "In our tests on over 100 crystals, our DFT code's and VASP's mean charges of an element differed by 0.01 e in the median, and by about 0.3 e at most, in perchlorates, where our DFT code's match a calculation with all the electrons."}, "notes": ["A Bader charge is not an oxidation state: in a salt it's usually smaller, and in an alloy it also counts how the atoms share the space.", "Our own script averages the atoms' charges, and gives any maximum of the density on a bond between two like atoms of a non-metal or metalloid to those atoms.", "The values leave out spin–orbit coupling.", "The remaining notes are on the crystal's structure and ground state.", "The gap in r²SCAN is typically 20 to 30% too narrow, by our tests."], "structure": {"cell": {"a": 6.381, "b": 11.044, "c": 6.425, "beta": 109.45}, "sites": [["Li", "2a", 0, 0, 0], ["Li", "2d", 0, 0.5, 0.5], ["Li", "4g", 0, 0.334, 0], ["Hf", "4h", 0, 0.167, 0.5], ["S", "4i", 0.2329, 0, 0.7422], ["S", "8j", 0.2464, 0.1734, 0.2605]], "relaxed_in": "r²SCAN", "starting_structure": "a calculated one, made by putting other elements into a structure from the Materials Project or the Crystallography Open Database and relaxing it with the learned potential PET-OMat"}, "values": {"mean_charges_e": {"Li": 0.91, "Hf": 2.28, "S": -1.36}, "mean_basin_volumes_Å3": {"Li": 3.7, "Hf": 12.0, "S": 29.1}}, "ground_state": {"method": "r²SCAN", "program": "our DFT code", "energy_above_hull_meV_per_atom": 0, "magnetic_order": "none"}, "run_times": {"this_property": ["Our DFT code, r²SCAN single point with Bader charges (12 atoms, 192 k-points): 28 s on 4 vCPUs (Intel Xeon)."]}}